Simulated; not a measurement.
{"formula": "CuInSe2", "space_group": "I-42d", "property": "sound speeds, the Debye temperature, and rough estimates of the thermal conductivity", "method": {"name": "Christoffel's equation for sound, starting from the crystal as relaxed in rVV10", "program": "VASP 6.6.1", "run_in": "rVV10", "by_quantity": ["Debye temperature, longitudinal speed of sound, transverse speed of sound: rVV10, from the elastic constants"], "in_general": "The elastic constants, from strained cells in the ground state's own method, give the speeds and the Debye temperature. Cahill's model gives the conductivity of a glass, and Slack's formula a rough one for the crystal, with no scattering calculated and the anharmonicity guessed from Poisson's ratio. In our test on 51 measured crystals, with r²SCAN's elastic constants, Slack's was typically off by a factor of 2.6, either way. The ground state's own program gives the stresses. Our own scripts fit the elastic constants to them, and apply the published formulas."}, "values": {"longitudinal_sound_speed_of_a_polycrystal_in_km/s": 3.85, "shear_sound_speed_of_a_polycrystal_in_km/s": 1.91, "Debye_mean_of_the_sound_speeds_in_km/s": 2.11, "highest_sound_speed_in_any_direction_in_km/s": 4.11, "lowest_sound_speed_in_any_direction_in_km/s": 1.45, "acoustic_impedance_of_a_polycrystal_in_MRayl": 20.7, "Debye_temperature_from_the_elastic_constants_in_K": 213, "least_lattice_thermal_conductivity_at_300_K_by_Cahill's_model_in_W/(m_K)": 0.47, "lattice_thermal_conductivity_at_300_K_by_Slack's_formula_in_W/(m_K)": null}, "structure": {"cell": {"a": 5.903, "c": 11.89}, "sites": [["Cu", "4a", 0, 0, 0], ["In", "4b", 0, 0, 0.5], ["Se", "8d", 0.2177, 0.25, 0.125]], "relaxed_in": "rVV10", "starting_structure": "a measured one from the Crystallography Open Database"}, "notes_on_the_results": {"notes": ["Sound, from the elastic constants by VASP's rVV10: in a polycrystal 3.85 km/s lengthwise and 1.91 in shear, from a bulk modulus of 53.6 GPa, a shear modulus of 19.6 GPa and a density of 5.39 g/cm³. Its acoustic impedance is 20.7 MRayl.", "The three waves' speeds in km/s are 3.57, 2.28 and 2.28 along a; 3.59, 2.28 and 2.28 along c. Over all directions they range from 1.45 to 4.11.", "Debye temperature: 213 K, from a mean speed of 2.11 km/s, which is over the single crystal's directions and weights the slowest waves most.", "Cahill's model gives 0.47 W/(m K) at 300 K for the conductivity that its lattice would have as a glass, which is roughly the least that it could have.", "In rVV10 it is a metal, whose electrons carry and scatter heat, so Slack's estimate is left out."]}, "run_times": {"this_calculation": ["The learned potential PET-OMat, finite-difference Hessian to precondition DFT's relaxation, 4 runs (8 atoms): 9 to 10 s each on 4 vCPUs (AMD EPYC), summing to 38 s.", "VASP, rVV10 relaxation in a fixed cell for the elastic constants, 4 runs (8 atoms, 12×12×12 k-mesh, 3 steps): 12 to 48 min each on 16 vCPUs (AMD EPYC), summing to 2.0 h.", "Together these used 31 vCPU-hours."]}}